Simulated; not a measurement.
{"material": "amorphous Hf₀.₇Lu₀.₃O₁.₈₅ on monolayer MoSe₂", "family": "amorphous insulators on monolayer channels", "design": {"channel": "MoSe2", "host": "Hf", "guest": "Lu", "share": 0.3, "nitrogen": 0}, "what": "one cell of amorphous Hf₀.₇Lu₀.₃O₁.₈₅", "formula": "Hf24Lu10O63", "method": "Quenched from the melt with the learned potential PET-MAD, which also gave the vibrations, and relaxed with its cell in r²SCAN (our DFT code). The gap with vibrations is from one snapshot, so its difference from the gap at rest is noisy. A gap is at Γ. It passes over one filled level for every 20 anions, and up to as many empty ones that are spread over fewer than ten atoms. The optical permittivity is from r²SCAN in VASP.", "check_against_measurements": {"summary": "This method failed its check, against 20 barriers for holes by photoemission on MoS₂ and WS₂ of one or more layers. A change of insulator was 1.31 eV off (root mean square), where 0.5 was allowed and predicting no change gives 1.28. The values were 1.0 eV off, and the worst, one each of TiO₂ and ZnO, 2.5 eV. Three changes of channel on silica were 0.95 eV off, against 0.57. Six conduction edges by internal photoemission were from 0.4 eV too low to 1.4 eV too high. These figures are from before hydrogen was tethered to the anions in the melt. The channel's gap, which the barrier for electrons subtracts, is unchecked, as are the density, the permittivity and the bonds.", "properties": {}}, "caveats": ["By our own rule, a cell is partly crystallised if its cations' strongest Bragg peak is over half a perfect crystal's. Glassy ones have 0.15 to 0.4 of it, and some lie between.", "The hybrid's gaps of these glasses can miss those of real films by about 2 eV either way. Silica's is 9.9 eV against a measured 8.9 (Afanas'ev and Stesmans, 2000)."], "quench_ps": 13.8, "partly_crystallised": false, "density_g_cm3": 8.965, "optical_permittivity_zz": 3.947, "gap_ev": {"r2scan": 4.524, "hse06": 5.656, "dielectric_dependent_pbe0": 6.436, "dielectric_dependent_pbe0_with_vibrations": 6.145}, "cations": {"Hf": {"anions_around": 6.25, "median_bond_angstrom": 2.093}, "Lu": {"anions_around": 6.3, "median_bond_angstrom": 2.248}}, "largest_force_left_ev_angstrom": 0.046, "structure_from_learned_potential": {"lattice_angstrom": [[10.94, 0.0, 0.0], [0.0, 10.94, 0.0], [0.0, 0.0, 10.94]], "sites_fractional": [["O", 0.4126, 0.3313, 0.2224], ["Lu", 0.4419, 0.7044, 0.4939], ["O", 0.8202, 0.0303, 0.0961], ["O", 0.6862, 0.6058, 0.0331], ["Hf", 0.7844, 0.4455, 0.3735], ["Lu", 0.533, 0.5686, 0.9068], ["O", 0.5731, 0.7731, 0.3562], ["Hf", 0.9197, 0.1669, 0.448], ["O", 0.5803, 0.7641, 0.6162], ["O", 0.4807, 0.2814, 0.4628], ["Hf", 0.9423, 0.2645, 0.8129], ["O", 0.6995, 0.8937, 0.9334], ["O", 0.5484, 0.1642, 0.913], ["O", 0.3662, 0.5752, 0.0156], ["O", 0.694, 0.2318, 0.0834], ["Hf", 0.158, 0.5773, 0.0203], ["Hf", 0.7397, 0.1054, 0.6741], ["Hf", 0.5881, 0.862, 0.7745], ["O", 0.8934, 0.7509, 0.1272], ["Hf", 0.0734, 0.4047, 0.2748], ["O", 0.5481, 0.9933, 0.4407], ["O", 0.7905, 0.1571, 0.8495], ["O", 0.7814, 0.2484, 0.3294], ["Hf", 0.1759, 0.8841, 0.5188], ["O", 0.9655, 0.3556, 0.446], ["O", 0.0925, 0.7756, 0.3806], ["O", 0.2682, 0.7319, 0.5913], ["O", 0.0527, 0.8928, 0.6448], ["O", 0.3214, 0.8222, 0.3673], ["Lu", 0.5729, 0.6315, 0.2132], ["O", 0.0477, 0.5887, 0.2073], ["O", 0.4222, 0.4539, 0.7637], ["Hf", 0.6636, 0.3125, 0.8894], ["O", 0.9198, 0.5815, 0.4432], ["O", 0.2976, 0.9974, 0.5854], ["O", 0.619, 0.4416, 0.2886], ["O", 0.7765, 0.6064, 0.2651], ["O", 0.074, 0.0471, 0.4315], ["O", 0.5287, 0.021, 0.6917], ["Lu", 0.3478, 0.8102, 0.9801], ["Hf", 0.1836, 0.1194, 0.3002], ["Hf", 0.2537, 0.3244, 0.7631], ["Hf", 0.8722, 0.2134, 0.1326], ["O", 0.4712, 0.8029, 0.1397], ["O", 0.7009, 0.4593, 0.5298], ["O", 0.9471, 0.4128, 0.7007], ["Lu", 0.6971, 0.88, 0.4941], ["O", 0.9887, 0.214, 0.9949], ["Hf", 0.4653, 0.9175, 0.2852], ["Lu", 0.8568, 0.5556, 0.7978], ["O", 0.0193, 0.9314, 0.9209], ["O", 0.1822, 0.4183, 0.1273], ["O", 0.4906, 0.9481, 0.9253], ["O", 0.6614, 0.4844, 0.778], ["O", 0.4535, 0.7292, 0.8244], ["O", 0.3754, 0.21, 0.6823], ["O", 0.1957, 0.0509, 0.1389], ["Hf", 0.4293, 0.1028, 0.5282], ["Hf", 0.221, 0.6796, 0.2882], ["O", 0.8959, 0.4041, 0.186], ["O", 0.6315, 0.257, 0.6988], ["O", 0.1766, 0.5168, 0.3934], ["Hf", 0.8535, 0.5627, 0.0921], ["O", 0.1126, 0.2103, 0.7836], ["O", 0.2027, 0.4445, 0.6313], ["O", 0.0194, 0.6344, 0.6868], ["O", 0.548, 0.0547, 0.1836], ["Hf", 0.0393, 0.4971, 0.5636], ["Lu", 0.1409, 0.0872, 0.9604], ["O", 0.983, 0.5709, 0.9607], ["O", 0.842, 0.8575, 0.3802], ["O", 0.4353, 0.5133, 0.5263], ["O", 0.0101, 0.2056, 0.2623], ["O", 0.2133, 0.7325, 0.1164], ["Lu", 0.585, 0.2486, 0.2645], ["O", 0.3514, 0.0705, 0.3552], ["Hf", 0.402, 0.0833, 0.8271], ["O", 0.5428, 0.3961, 0.9917], ["Lu", 0.2876, 0.6026, 0.7378], ["O", 0.7451, 0.9242, 0.6899], ["O", 0.8743, 0.7514, 0.8498], ["O", 0.3075, 0.2187, 0.9228], ["O", 0.3886, 0.5884, 0.3036], ["Hf", 0.5567, 0.4102, 0.6255], ["Hf", 0.0431, 0.7928, 0.7885], ["Lu", 0.3579, 0.3723, 0.0421], ["Hf", 0.8673, 0.8738, 0.9991], ["O", 0.8317, 0.3919, 0.9212], ["Hf", 0.9247, 0.7211, 0.3185], ["O", 0.9065, 0.1827, 0.6391], ["O", 0.2677, 0.9685, 0.8732], ["O", 0.2123, 0.2949, 0.3553], ["O", 0.2072, 0.4571, 0.8821], ["Hf", 0.634, 0.0479, 0.0256], ["O", 0.1899, 0.7108, 0.8729], ["Hf", 0.3601, 0.4137, 0.3789], ["O", 0.7682, 0.0749, 0.4941]]}, "structure_after_r2scan": {"lattice_angstrom": [[11.076, -0.099, 0.047], [-0.099, 10.9, -0.177], [0.047, -0.177, 10.808]], "sites_fractional": [["O", 0.4122, 0.332, 0.2259], ["Lu", 0.4403, 0.7065, 0.4906], ["O", 0.8115, 0.0281, 0.0982], ["O", 0.6892, 0.6107, 0.035], ["Hf", 0.7885, 0.4438, 0.3744], ["Lu", 0.5322, 0.5741, 0.9108], ["O", 0.5755, 0.7752, 0.3516], ["Hf", 0.9225, 0.1631, 0.45], ["O", 0.5801, 0.7652, 0.6106], ["O", 0.48, 0.2854, 0.4661], ["Hf", 0.9411, 0.2661, 0.8155], ["O", 0.6945, 0.8919, 0.9312], ["O", 0.5425, 0.1697, 0.9162], ["O", 0.3611, 0.5732, 0.0115], ["O", 0.6934, 0.2345, 0.084], ["Hf", 0.1562, 0.5771, 0.0177], ["Hf", 0.7345, 0.1086, 0.6725], ["Hf", 0.5863, 0.865, 0.771], ["O", 0.8953, 0.7489, 0.1271], ["Hf", 0.0738, 0.404, 0.2713], ["O", 0.5509, 0.9972, 0.4358], ["O", 0.7834, 0.1641, 0.8505], ["O", 0.78, 0.2479, 0.3291], ["Hf", 0.1781, 0.8834, 0.5242], ["O", 0.9682, 0.3501, 0.4497], ["O", 0.0973, 0.7762, 0.38], ["O", 0.2665, 0.7285, 0.5883], ["O", 0.0623, 0.8955, 0.6571], ["O", 0.3253, 0.8228, 0.3664], ["Lu", 0.5807, 0.6254, 0.2147], ["O", 0.0523, 0.5872, 0.2027], ["O", 0.4231, 0.4497, 0.7677], ["Hf", 0.6601, 0.3172, 0.8942], ["O", 0.9306, 0.5729, 0.4343], ["O", 0.308, 0.9893, 0.5912], ["O", 0.6232, 0.4422, 0.2917], ["O", 0.7812, 0.6031, 0.2651], ["O", 0.0778, 0.0479, 0.4383], ["O", 0.5319, 0.025, 0.6905], ["Lu", 0.3456, 0.8126, 0.9779], ["Hf", 0.1831, 0.1186, 0.3018], ["Hf", 0.249, 0.3215, 0.7591], ["Hf", 0.8672, 0.2082, 0.1386], ["O", 0.4737, 0.7993, 0.1342], ["O", 0.7069, 0.461, 0.5351], ["O", 0.9533, 0.4125, 0.7053], ["Lu", 0.6973, 0.8811, 0.4886], ["O", 0.9824, 0.2135, 0.9968], ["Hf", 0.4669, 0.916, 0.2815], ["Lu", 0.854, 0.5568, 0.7924], ["O", 0.0145, 0.9285, 0.9304], ["O", 0.1815, 0.4156, 0.123], ["O", 0.4876, 0.9512, 0.9223], ["O", 0.6599, 0.4878, 0.7817], ["O", 0.4518, 0.7273, 0.8207], ["O", 0.3715, 0.2072, 0.6808], ["O", 0.1978, 0.0545, 0.1355], ["Hf", 0.431, 0.1022, 0.5272], ["Hf", 0.2246, 0.679, 0.2878], ["O", 0.8986, 0.4017, 0.1878], ["O", 0.6273, 0.2599, 0.6993], ["O", 0.1776, 0.5181, 0.3917], ["Hf", 0.8534, 0.5545, 0.0863], ["O", 0.1077, 0.2078, 0.7831], ["O", 0.2068, 0.4375, 0.6218], ["O", 0.0165, 0.6361, 0.6806], ["O", 0.5446, 0.0563, 0.1816], ["Hf", 0.044, 0.4938, 0.5622], ["Lu", 0.1365, 0.0885, 0.9585], ["O", 0.9838, 0.5771, 0.9558], ["O", 0.8508, 0.8523, 0.3882], ["O", 0.4365, 0.5188, 0.5339], ["O", 0.0083, 0.1974, 0.2633], ["O", 0.2159, 0.7342, 0.1174], ["Lu", 0.5819, 0.2498, 0.2681], ["O", 0.3486, 0.0698, 0.3573], ["Hf", 0.3993, 0.0849, 0.8257], ["O", 0.544, 0.405, 0.0012], ["Lu", 0.2949, 0.6, 0.735], ["O", 0.742, 0.9281, 0.6882], ["O", 0.8712, 0.7512, 0.8456], ["O", 0.3029, 0.2213, 0.9205], ["O", 0.3909, 0.5861, 0.3062], ["Hf", 0.5578, 0.4121, 0.6261], ["Hf", 0.0449, 0.7894, 0.794], ["Lu", 0.3584, 0.3737, 0.0439], ["Hf", 0.8598, 0.8682, 0.0004], ["O", 0.8278, 0.4027, 0.9283], ["Hf", 0.931, 0.7179, 0.3157], ["O", 0.904, 0.1823, 0.6417], ["O", 0.2658, 0.9688, 0.8733], ["O", 0.2099, 0.2956, 0.3527], ["O", 0.2011, 0.4582, 0.8742], ["Hf", 0.6307, 0.0505, 0.0221], ["O", 0.1917, 0.7096, 0.8713], ["Hf", 0.3562, 0.4158, 0.3844], ["O", 0.7683, 0.075, 0.4909]]}, "run_times": ["r²SCAN and HSE06 on the channel in our DFT code, 2 runs (3 to 12 atoms): 10 to 58 s each on 16 vCPUs (AMD EPYC).", "melt, quench and vibrations of the glass with PET-MAD, 6 runs (97 atoms): 1,562 to 2,015 s each on 4 vCPUs (AMD EPYC).", "r²SCAN relaxation of the glass in our DFT code, 6 runs (97 atoms): 125 to 621 s each on 16 vCPUs (AMD EPYC, Intel Xeon).", "levels of the glass in our DFT code, once with HSE06 and twice with dielectric-dependent PBE0, 6 runs (97 atoms): 399 to 731 s each on 16 vCPUs (AMD EPYC, Intel Xeon).", "melt and quench of the film with PET-MAD, 16 runs (126 atoms): 710 to 1,511 s each on 4 vCPUs (AMD EPYC, Intel Xeon).", "relaxation of the sheet on the film with PET-MAD and D3, 16 runs (162 atoms): 271 to 607 s each on 4 vCPUs (AMD EPYC, Intel Xeon).", "r²SCAN+rVV10 relaxation of the stack in our DFT code, 16 runs (162 atoms): 100 to 324 s each on 16 vCPUs (AMD EPYC, Intel Xeon)."]}